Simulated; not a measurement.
{"formula": "WTe2", "space_group": "R3m", "property": "one free layer's structure and bands, and the energy to peel it off the crystal", "method": {"name": "r²SCAN+rVV10, with HSE06 for the gap that is marked so", "program": "dft", "known_error": "In our tests its exfoliation energies lay within the wide scatter of measurements for three crystals and 35% under the one measurement for a fourth, the gaps of 11 monolayers were on average a fifth narrower than tunnelling spectra give on a substrate (which itself narrows them), and the ionisation energies of three dichalcogenides were within 0.15 eV of the usual values on a substrate, so that with the narrow gaps their affinities came out 0.4 to 0.6 eV too large, while wide-gap BN's ionisation energy was 1.5 eV too small. Those tests were all without HSE06."}, "notes": ["The layer's other figures leave out spin–orbit coupling.", "The shortest contact between the crystal's layers is Te–Te.", "The layer was relaxed with about 14 Å of vacuum between its images, keeping its symmetry, and wasn't tested for distortions or unstable vibrations. Its cell is converged to about 0.3% by its stress, with any steps made between relaxations in fixed cells.", "The space group and the ground state are the bulk crystal's, as are the sizes of the errors in the later notes, though their warnings about the method hold for the layer too.", "The remaining notes are on the crystal's structure and ground state.", "Without spin–orbit coupling, a narrow gap in r²SCAN+rVV10 of a compound of Sb, Te, Hg or Tl can be too wide as well as too narrow.", "With spin–orbit coupling a gap in r²SCAN+rVV10 is usually too narrow, so it needn't be nearer the real one than the gap without."], "caution": "Some of these results are doubtful; see the notes after them.", "values": {"exfoliation_energy_meV_per_Å2": 21.9, "exfoliation_energy_meV_per_atom": 79, "layer_band_gap_eV": 1.16, "layer_gap_is_direct": true, "layer_valence_top_at": "K", "layer_conduction_bottom_at": "K", "layer_band_gap_hse06_eV": 1.46, "layer_band_gap_with_spin_orbit_eV": 0.84, "layer_ionisation_energy_eV": 4.89, "layer_electron_affinity_eV": 3.72, "layer_magnetic_order": "none", "layer_thickness_between_outermost_nuclei_Å": 3.59, "layer_strain_when_freed_percent": 0.0, "layer_spacing_in_the_crystal_Å": 7.15, "shortest_contact_between_layers_Å": 4.1}, "structure": {"free_layer": {"layer_group_in_its_standard_setting": "p-6m2", "cell": {"a": 3.543, "b": 3.543, "gamma": 120.0}, "columns": ["element", "x", "y", "height_Å"], "atoms": [["W", 0.6667, 0.3333, 0.0], ["Te", 0.0, 0.0, -1.796], ["Te", 0.0, 0.0, 1.796]], "relaxed_in": "r²SCAN+rVV10"}, "bulk_crystal": {"cell": {"a": 3.543, "c": 21.452}, "sites": [["W", "3a", 0, 0, 0], ["Te", "3a", 0, 0, 0.2496], ["Te", "3a", 0, 0, 0.4172]], "relaxed_in": "r²SCAN+rVV10", "starting_structure": "a calculated one from the Open Quantum Materials Database"}}, "ground_state": {"method": "r²SCAN+rVV10", "program": "dft", "energy_above_hull_meV_per_atom": 35, "magnetic_order": "none"}, "notes_on_the_results": {"notes": ["Where the edges lie is less sure than the gap, since other valleys may come close.", "In HSE06, by the DFT code, at the same positions and without spin–orbit coupling, the layer's gap is 1.46 eV, direct or nearly so. The crystal's gap in HSE06 is 1.38 eV.", "In the DFT code's r²SCAN+rVV10, the layer's gap is 0.84 eV with spin–orbit coupling and 1.16 eV without.", "The remaining notes are on the crystal's structure and ground state.", "The crystal lies 35 meV per atom above another structure of this formula, one from the Materials Project in space group Pmn2_1."]}, "run_times": {"this_property": ["r²SCAN+rVV10 single point, 5 runs (3 atoms): from 5 s (49 k-points, cell with vacuum) to 11 s (196 k-points) on 4 vCPUs (AMD EPYC), summing to 36 s.", "r²SCAN+rVV10 relaxation in a fixed cell, 2 runs (3 atoms, 49 k-points, cell with vacuum, 4 steps): 8 to 9 s each on 4 vCPUs (AMD EPYC).", "r²SCAN+rVV10 single point with band energies, 4 runs (3 atoms, 49 k-points, cell with vacuum): from 8 s (bands at 13 k-points) to 11 s (bands at 53 k-points) on 4 vCPUs (AMD EPYC), summing to 39 s.", "HSE06 single point with band energies, 2 runs (3 atoms): 19 s (256 k-points, bands at 4 k-points) and 24 s (128 k-points, bands at 3 k-points, cell with vacuum) on 16 vCPUs (AMD EPYC).", "r²SCAN+rVV10+SOC single point with band energies (3 atoms, 72 k-points, bands at 11 k-points, cell with vacuum): 16 s on 4 vCPUs (AMD EPYC).", "r²SCAN+rVV10+SOC single point with band energies (3 atoms, 72 k-points, with a search for the band edges over many further k-points, cell with vacuum): 6 s on 16 vCPUs (AMD EPYC).", "Together these used 20 vCPU-minutes."]}}